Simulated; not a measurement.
{"formula": "KAlAs2O7", "space_group": "P-1", "property": "effective masses", "method": {"name": "r²SCAN without spin–orbit coupling or phonons, as the bare bands' conductivity masses, averaged over each edge's carriers at 300 K", "program": "The DFT code and BoltzTraP2 26.3.1", "known_error": "We have no test on bands as narrow as its holes', whose masses depend strongly on the functional, and whose real carriers often hop as small polarons, while in our tests the electrons' masses of 12 semiconductors were 8% off HSE06's."}, "notes": ["A carrier's mass is the harmonic mean over directions.", "The distance to the next band is the least at one k-point, among the states within 0.1 eV of the edge.", "Coordinates of k are in the reciprocal axes of the conventional cell.", "The remaining notes are on the crystal's structure and ground state.", "The gap in r²SCAN is typically 20 to 30% too narrow, by our tests."], "structure": {"cell": {"a": 6.21, "b": 6.3, "c": 8.142, "alpha": 96.43, "beta": 104.74, "gamma": 102.87}, "sites": [["K", "1a", 0, 0, 0], ["K", "1b", 0, 0, 0.5], ["Al", "2i", 0.3763, 0.692, 0.2259], ["As", "2i", 0.173, 0.4678, 0.8109], ["As", "2i", 0.4872, 0.2459, 0.3357], ["O", "2i", 0.0955, 0.6909, 0.2775], ["O", "2i", 0.2153, 0.6503, 0.9865], ["O", "2i", 0.2235, 0.6282, 0.6512], ["O", "2i", 0.3191, 0.3825, 0.2198], ["O", "2i", 0.3371, 0.2898, 0.8212], ["O", "2i", 0.4216, 0.9947, 0.2203], ["O", "2i", 0.4564, 0.2468, 0.5328]], "relaxed_in": "r²SCAN", "starting_structure": "a measured one from the Crystallography Open Database"}, "values": {"electron_mass_mₑ": 0.52, "electron_masses_by_direction_mₑ": {"at 15° from [110]": 0.48, "at 9° from [011]": 0.5, "at 16° from [1−11]": 0.59}, "electron_density_of_states_mass_mₑ": 0.51, "effective_density_of_conduction_states_at_300_K_per_cm3": 9.1e+18, "conduction_bottom_at": "Γ", "distance_to_the_next_conduction_band_eV": 1.47, "hole_mass_mₑ": 5.9, "hole_masses_by_direction_mₑ": {"at 12° from the normal to the ac plane": 3.7, "at 14° from c": 6.0, "at 10° from a": 14}, "hole_density_of_states_mass_mₑ": 6.9, "effective_density_of_valence_states_at_300_K_per_cm3": 4.5e+20, "valence_top_at": "zone-boundary point k = (0, 0, 0.5)", "distance_to_the_next_valence_band_eV": 0.12}, "ground_state": {"method": "r²SCAN", "program": "dft", "energy_above_hull_meV_per_atom": 0, "magnetic_order": "none"}, "run_times": {"this_property": ["r²SCAN single point with band energies, 5 runs (22 atoms, 40 k-points): from 14 s (bands at 211 k-points) to 25 s (bands at 320 k-points) on 16 vCPUs (AMD EPYC), summing to 93 s.", "BoltzTraP2, band interpolation and Boltzmann transport (22 atoms, 6 bands, 581 irreducible k-points): 13 s on 4 vCPUs (AMD EPYC).", "Together these used 26 vCPU-minutes."]}}